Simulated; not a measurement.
{"formula": "HgF2", "space_group": "Fm-3m", "property": "relaxed structure and formation energy", "method": {"name": "r²SCAN", "program": "our DFT code", "known_error": "On oxides and halides in our tests, it missed measured formation enthalpies by 0.07 eV per atom and volumes by 1% on average. Its competing phases and elements may have used one too. Put on one zero, their energies agreed within 0.13 meV per atom in nine of ten, but about one magnetic run in fifty ended in another state."}, "notes": ["A learned potential took the relaxation's first steps, and DFT finished it. No distortion of lower symmetry was looked for, except any that an order of spins or orbitals brings, so the crystal may be unstable against one.", "The values with spin–orbit coupling rest on a further run, with no atom moved. All the others leave it out. In our tests on six compounds, our DFT code and VASP differed by 0.01 eV per atom on average in the coupling's effect on the formation energy.", "The hull is built from a list of measured and predicted phases of these elements, in the same method. Most of those were relaxed by a learned potential and then loosely by DFT, which in a few left the potential's cell as it was.", "The formation energy is relative to solid Hg and F₂ molecules.", "The gap of a halide in r²SCAN is typically 25 to 35% too narrow, by our tests.", "With spin–orbit coupling a gap in r²SCAN is usually too narrow, so it needn't be nearer the real one than the gap without."], "structure": {"cell": {"a": 5.547}, "sites": [["Hg", "4a", 0, 0, 0], ["F", "8c", 0.25, 0.25, 0.25]], "relaxed_in": "r²SCAN", "before_relaxation": {"source": "a measured one from the Crystallography Open Database", "space_group": "Fm-3m", "cell": {"a": 5.54}, "sites": [["Hg", "4a", 0, 0, 0], ["F", "8c", 0.25, 0.25, 0.25]]}}, "values": {"formation_energy_eV_per_atom": -1.614, "energy_above_hull_meV_per_atom": 0, "cohesive_energy_eV_per_atom": 2.35, "band_gap_eV": 1.5, "gap_is_direct": true, "least_direct_gap_eV": 1.5, "density_g_per_cm3": 9.28, "volume_Å3_per_atom": 14.23, "magnetic_order": "none", "formation_energy_with_spin_orbit_eV_per_atom": -1.591, "band_gap_with_spin_orbit_eV": 1.07, "least_direct_gap_with_spin_orbit_eV": 1.07, "dimensions_of_bonding": 3, "is_polar": false, "nearest_neighbours_Å": {"Hg–F": 2.4}, "neighbours": {"Hg": "8 F at 2.40 Å [HgF₈ cube]", "F": "4 Hg at 2.40 Å"}, "shortest_distances_of_other_pairs_Å": {"Hg–Hg": 3.92}, "lowest_mixture_of_other_formulas": [{"formula": "Hg2F5", "space_group": "P-1", "share_of_atoms": 0.778, "formation_energy_eV_per_atom": -1.404, "structure_is_from": "Alexandria"}, {"formula": "HgF", "space_group": "I4/mmm", "share_of_atoms": 0.222, "formation_energy_eV_per_atom": -1.358, "structure_is_from": "the Materials Project"}], "energy_above_that_mixture_meV_per_atom": -220}, "measured": ["Measured at an unlisted temperature: a = 5.540 Å (Ebert and Woitinek, Zeitschrift für anorganische und allgemeine Chemie, 1933; COD 1010580). Cells that old were often given in kX units, and so may be 0.2% too short. The relaxed volume is 0.4% larger.", "The measured bulk modulus is 94.4 GPa, by x-ray diffraction under pressure (Schyck et al., Chemical Physics Letters, 2019).", "The measured isotropic chemical shift of its F atoms is −197.6 ppm, relative to CFCl₃, by magic-angle-spinning NMR (quoted by Sadoc et al., arXiv:1105.1645, 2011).", "Measured: cohesive energy 2.25 eV per atom (heats of formation).", "Measured: formation enthalpy -105 kcal/mol (298 K).", "Measured: formation enthalpy -422.6 kJ/mol (cubic, 298 K).", "Measured: formation enthalpy -421 kJ/mol, or -1.45 eV/atom (cubic).", "Measured: volume 14.17 Å³/atom (diffraction)."], "notes_on_the_results": {"notes": ["Through its 8 F, Hg shares edges with 12 Hg.", "Another structure of this formula, one from the Materials Project in space group Pnma, lies 9 meV per atom above the crystal.", "The relaxed crystal is itself among the listed phases, one from the Materials Project, and the Materials Project or the COD lists a sample in its space group.", "No moments survive from a start with parallel spins.", "The band gap is direct, at Γ."]}, "run_times": {"relaxation_and_ground_state": ["Our DFT code, r²SCAN single point, 2 runs (3 atoms): 4 s (6×6×6 k-mesh, spin-polarised) and 5 s (5×5×5 k-mesh) on 4 vCPUs (AMD EPYC).", "Our DFT code, r²SCAN relaxation, 2 runs (3 atoms): 5 s (6×6×6 k-mesh, 5 steps) and 6 s (1,024 k-points, 2 steps) on 4 vCPUs (AMD EPYC).", "Our DFT code, r²SCAN single point with band energies, 2 runs (3 atoms, 6×6×6 k-mesh): 4 s (bands at 2 k-points) and 5 s (bands at 68 k-points) on 4 vCPUs (AMD EPYC).", "Our DFT code, r²SCAN+SOC single point with band energies, 2 runs (3 atoms, 5×5×5 k-mesh): 4 s (bands at 6 k-points) and 4 s (with a search for the band edges over many further k-points) on 4 vCPUs (AMD EPYC).", "Together these used 2.5 vCPU-minutes."]}}